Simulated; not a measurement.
{"formula": "Sr2GeO4", "space_group": "P2_1/c", "property": "point defect", "of": {"defect": "interstitial Ge"}, "method": {"name": "HSE06 supercell at one k-point, with the atoms relaxed from where r²SCAN left them after a search in PBEsol, and corrected for its size, with r²SCAN's changes of energy in a larger supercell of 252 atoms", "program": "VASP 6.6.1, with our DFT code for the band gap and the permittivities, and pydefect 0.10.1 for the correction", "known_error": "This sort of defect wasn't checked systematically, but donors' levels deeper than 0.1 eV were 0.3 eV from measured ones on average, and anion vacancies' 0.5 eV; those tests had no larger supercell and no relaxation in the hybrid."}, "notes": ["Charges from +4 to −2 were calculated, in a supercell of 112 atoms whose images lie 12.3 Å apart. There, at one mean-value k-point, away from Γ, VASP relaxed 98 defect structures with PBEsol, and then, with r²SCAN, the best at each charge that the defect held. A relaxation stops, often at its first step in the second functional, once it is predicted to gain under 4 meV more in the first or 8 meV in the second, and that gain is counted. One that runs out of steps may have up to 50 meV left. The size correction (after Kumagai and Oba) uses a static permittivity of 11.3 to 13.6 by axis.", "Each charge's spin was chosen at a k-point that splits degenerate levels, and in PBEsol unless another came close there, so a higher one may be the true one. Only its likeliest places were calculated, so a lower one may have been missed. Only the nearest neighbours are listed, so longer bonds may be left out.", "The remaining notes are on the crystal's structure and ground state.", "The gap in r²SCAN is typically 20 to 30% too narrow, by our tests."], "caution": "Some of these results are doubtful; see the notes after them.", "values": {"host_band_gap_eV": 5.53, "stable_charges": [4, 2, 0, -2], "transition_levels": [{"charges": "+4/+2", "above_valence_band_eV": 2.42, "below_conduction_band_eV": 3.11}, {"charges": "+2/0", "above_valence_band_eV": 3.41, "below_conduction_band_eV": 2.12}, {"charges": "0/-2", "above_valence_band_eV": 4.49, "below_conduction_band_eV": 1.04}]}, "structure": {"cell": {"a": 5.843, "b": 7.218, "c": 11.095, "beta": 116.92}, "sites": [["Sr", "4e", 0.0193, 0.0028, 0.3002], ["Sr", "4e", 0.2994, 0.6535, 0.571], ["Ge", "4e", 0.347, 0.217, 0.5821], ["O", "4e", 0.1437, 0.1693, 0.1379], ["O", "4e", 0.2653, 0.1709, 0.9253], ["O", "4e", 0.2754, 0.5176, 0.061], ["O", "4e", 0.3268, 0.7472, 0.3081]], "relaxed_in": "r²SCAN", "starting_structure": "a calculated one from the Materials Project"}, "ground_state": {"method": "r²SCAN", "program": "our DFT code", "energy_above_hull_meV_per_atom": 0, "magnetic_order": "none"}, "notes_on_the_results": {"notes": ["VASP then relaxed the perfect cell and seven of the defect's structures in HSE06, on the same lattice. The perfect cell's atoms moved by up to 0.03 Å, which gained 0.08 eV, and the defect's structures were given the same moves beforehand. The valence-band top is the perfect cell's highest level, moved by r²SCAN's step from its k-point to the true top. The gap of 5.53 eV is HSE06's by our DFT code on r²SCAN's structure, plus the 0.01 eV by which relaxing widened it at the cell's k-point.", "With r²SCAN, VASP also relaxed the states that are stable or nearly so in a larger supercell, of 252 atoms whose images lie 15.6 Å apart, and corrected them likewise. That changed their energies by +0.21 eV at +4, +0.13 eV at +3, −0.08 eV at +2, −0.13 eV at +1, −0.06 eV at 0, −0.04 eV at −1 and −0.10 eV at −2. HSE06 wasn't run in that cell, and its energies at those charges are given the same changes. A still larger cell might move a level by up to as much again, either way.", "As the Fermi level rises through the gap, the defect's charge goes from +4 to +2, then 0, then −2. (+4/+2) lies 2.42 eV above the valence-band top and 3.11 eV below the conduction-band bottom. It takes more than one electron at once (negative U), and there the charge +3 lies 0.60 eV higher. (+2/0) lies 3.41 eV above the valence-band top and 2.12 eV below the conduction-band bottom. It takes more than one electron at once (negative U), and there the charge +1 lies 0.70 eV higher. (0/−2) lies 4.49 eV above the valence-band top and 1.04 eV below the conduction-band bottom. It takes more than one electron at once (negative U), and there the charge −1 lies 0.11 eV higher.", "Counting from the valence-band top, the study from r²SCAN's energies, in HSE06's gap of 5.52 eV on r²SCAN's structure, has (+4/+2) at 2.42 eV; (+2/0) at 3.35 eV; (0/−2) at 4.45 eV.", "At a charge of +2, it has 3 O at 1.89 to 1.94 Å, and one Sr atom has moved 1.0 Å away from it. At a charge of 0, it has 2 O at 1.77 to 1.98 Å, and one O atom has moved 1.3 Å off its site. At a charge of +4, it has 5 O at 1.79 to 1.89 Å, and 2 O atoms have moved 0.9 to 1.1 Å towards it. At a charge of −2, it has 1 O at 1.93 Å and 1 Ge at 2.24 Å, and one O atom has moved 1.4 Å away from it.", "The defect's own relaxation in HSE06 gained 0.04 eV at +4, 0.04 eV at +3, 0.04 eV at +2, 0.04 eV at +1, 0.04 eV at 0, 0.05 eV at −1 and 0.03 eV at −2.", "The following capture's numbers are only for information, and aren't settled, since one of its two states isn't counted as stable. At a charge of −2 the defect can capture a hole from the valence-band top, which frees 4.37 eV. The atoms then rearrange, by 32.8 amu^½ Å in mass-weighted distance, and give 1.07 eV to phonons, so the emission peaks at 3.30 eV. Of that relaxation, 0.34 eV is the correction for the cell's size, mostly for the ions' polarisation beyond it. The motion and its forces are only those within the cell. An atom moves by 1.5 Å or more, so that distance is too long if a like site lies nearer. By the forces that set off that motion, the phonons' mean energy is 51 meV, and so the Huang–Rhys factor is 21. That makes the band 0.55 eV wide at half its height in the cold, and 0.63 eV at 300 K. The two states' parabolas cross 2.6 eV up, which is the classical barrier to capture without light. Any error in HSE06's gap passes into these energies. This capture is at the level (−1/−2), 4.37 eV above the valence-band top and 1.15 eV below the conduction-band bottom. That isn't among the levels above, since the state at a charge of −1 misses being stable by 0.11 eV where it comes nearest. In that state, with one unpaired electron and 52% of the atoms' spin on one Ge, it has 1 O at 1.80 Å, and one O atom has moved 1.4 Å off its site.", "HSE06 often makes so wide a gap too narrow, by a few tenths of an eV or, in the widest, by over 2 eV, so levels may lie further from one edge or both than is given, and one just inside the true gap may be missed.", "Another form of this crystal is 1 meV per atom lower, so this one may be unstable to a distortion that this supercell can't hold."]}, "run_times": {"this_property": ["Our DFT code, r²SCAN single point (28 atoms, 24 k-points): 16 s on 4 vCPUs (AMD EPYC).", "Our DFT code, HSE06 single point with band energies (28 atoms, 18 k-points, bands at 7 k-points): 3.9 min on 16 vCPUs (AMD EPYC).", "Our DFT code, r²SCAN single point with band energies (28 atoms, 48 k-points, bands at 4 k-points): 10 s on 16 vCPUs (AMD EPYC).", "Our DFT code, r²SCAN DFPT Γ-point phonons, permittivity and Born charges with their ground state (28 atoms, 24 k-points, further k-points of its own for the field's response): 3.1 min on 4 vCPUs (Intel Xeon 6975P-C).", "pydefect, finite-size charge corrections, 97 runs: 2 to 5 s each on 4 vCPUs, summing to 4.0 min.", "Its runs, timed or not, include those on the perfect crystal, and the semilocal search for the defect's structures."]}}